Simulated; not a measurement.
{"formula": "Ir3Si2", "space_group": "P-3m1", "property": "surface energy and work function", "of": {"face": "(1 0 -1 0)", "terminations": ["IrSi, with IrSi at 1.15 Å beneath it as cut", "Ir, with IrSi at 1.15 Å beneath it as cut"]}, "method": {"name": "r²SCAN on a slab", "program": "dft", "known_error": "In our r²SCAN tests, work functions were 0.2 eV too low on average and up to 0.7 (37 faces of 16 crystals), and five elements' mean surface energies within 21% of measurement; compounds' are untested."}, "notes": ["The surface stress is rough: in our test on one face of a metal, it went from 0.8 to 1.9 N/m with the mesh and the thickness.", "The cut breaks 24.4 Ir–Si (2.38 to 2.53 Å) and 19.5 Ir–Ir (2.85 to 2.91 Å) bonds per nm², for the two new faces together.", "The slab's two sides differ, so its energy and stress are their means, and any pair of numbers is in the order of the terminations.", "The slab is bare and stoichiometric. A learned potential (PET-OMat) chose its cut and starting positions, from which r²SCAN relaxed it, with its middle held. A reconstruction may have been missed, and no other thickness was tried.", "The values leave out spin–orbit coupling."], "values": {"mean_surface_energy_J_per_m2": 2.48, "work_function_eV": [4.99, 4.67], "mean_tensile_surface_stress_averaged_over_directions_N_per_m": 2.7, "outer_atoms_move_out_from_slab_middle_A": [{"Ir": -0.12, "Si": 0.0}, {"Ir": -0.23}]}, "structure": {"cell": {"a": 3.976, "c": 5.152}, "sites": [["Ir", "1a", 0, 0, 0], ["Ir", "2d", "1/3", "2/3", 0.3272], ["Si", "2d", "1/3", "2/3", 0.7952]], "relaxed_in": "r²SCAN", "starting_structure": "a calculated one from the Open Quantum Materials Database", "slab": {"atoms": 25, "thickness_A": 17.2, "surface_cell": {"a": 3.98, "b": 5.15, "gamma": 90.0}}}, "ground_state": {"method": "r²SCAN", "program": "dft", "energy_above_hull_meV_per_atom": 0, "magnetic_order": "none"}, "notes_on_the_results": {"notes": ["Another cut of this face gives 2.45 J/m²."]}, "run_times": {"this_property": ["The learned potential PET-OMat, first guess at the structure, which DFT may not use (5 atoms): 11 s on 4 vCPUs (AMD EPYC).", "The learned potential PET-OMat, screening and relaxations of candidate slabs, 3 runs (at most 112 atoms): from 37 s (1 face) to 2.9 min (13 faces) on 16 vCPUs (AMD EPYC), summing to 4.4 min.", "r²SCAN relaxation in a fixed cell (25 atoms, 60 k-points, cell with vacuum, 6 steps): 2.1 min on 4 vCPUs (Intel Xeon 6975P-C).", "r²SCAN relaxation in a fixed cell (30 atoms, 60 k-points, cell with vacuum, 5 steps): 4 s on one H100 GPU.", "r²SCAN single point, 4 runs: from 57 s (10 atoms, 1,456 k-points) to 3.7 min (25 atoms, 126 k-points, cell with vacuum) on 4 vCPUs, summing to 9.9 min.", "r²SCAN relaxation in a fixed cell, 3 runs (cell with vacuum): from 8 s (15 atoms, 100 k-points, 5 steps) to 59 s (50 atoms, 35 k-points, 5 steps) on 16 vCPUs (AMD EPYC), summing to 1.7 min.", "r²SCAN single point, 3 runs: from 16 s (5 atoms, 2,548 k-points) to 55 s (5 atoms, 2,926 k-points) on 4 vCPUs (AMD EPYC), summing to 90 s.", "r²SCAN single point, 3 runs: from 27 s (10 atoms, 1,463 k-points) to 92 s (50 atoms, 77 k-points, cell with vacuum) on 16 vCPUs (AMD EPYC), summing to 2.7 min.", "Together these used 3.2 vCPU-hours and 4 s of an H100.", "These runs were for 5 cuts of its faces together."]}}